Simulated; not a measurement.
{"formula": "RbLi2IBr2", "space_group": "P2_1/m", "property": "spin–orbit splittings at the band edges", "method": {"name": "r²SCAN with spin–orbit coupling", "program": "dft", "known_error": "In our tests on 11 semiconductors with no atom heavier than tellurium, r²SCAN's split-off energies were typically 5% under the measured ones (in Carrier and Wei, arXiv:cond-mat/0403409), while its gaps are usually too narrow, and its spin splittings have had only one test against measurement (Sakano et al., arXiv:1205.3005)."}, "notes": ["The bands, and so the gap, were made self-consistent with spin–orbit coupling, with no atom moved.", "The crystal has an inversion, which with time reversal keeps every level twofold, so no band's spins are split.", "The remaining notes are on the crystal's structure and ground state.", "The gap of a halide in r²SCAN+rVV10 is typically 25 to 35% too narrow, by our tests.", "With spin–orbit coupling a gap in r²SCAN+rVV10 is usually too narrow, so it needn't be nearer the real one than the gap without."], "caution": "Some of these results are doubtful; see the notes after them.", "structure": {"cell": {"a": 7.686, "b": 6.09, "c": 8.318, "beta": 106.09}, "sites": [["Rb", "2e", 0.1524, 0.25, 0.3229], ["Li", "4f", 0.3645, 0.0019, 0.801], ["I", "2e", 0.6784, 0.25, 0.9304], ["Br", "2e", 0.1061, 0.25, 0.725], ["Br", "2e", 0.6178, 0.25, 0.4179]], "relaxed_in": "r²SCAN+rVV10", "starting_structure": "a calculated one from the Alexandria database"}, "values": {"r²SCAN_gap_without_the_coupling_eV": 4.96, "r²SCAN_gap_with_the_coupling_eV": 4.77, "valence_top_at": "Γ", "conduction_bottom_at": "Γ", "valence_spin_splitting_meV": 0, "valence_spin_splitting_coefficient_α_eV_Å": 0, "conduction_spin_splitting_meV": 0, "conduction_spin_splitting_coefficient_α_eV_Å": 0}, "ground_state": {"method": "r²SCAN+rVV10", "program": "dft", "energy_above_hull_meV_per_atom": 58, "magnetic_order": "none"}, "notes_on_the_results": {"notes": ["Without the coupling, the valence edge at Γ has three levels within 251 meV. With it, the second pair of levels there lies 161 meV lower than the first, and the third 422 meV lower. The closest fit to one threefold level has a split-off energy of 294 meV. That doesn't count as a value, since without the coupling another level lies only 36 meV beyond them, and may be among those pairs.", "Without the coupling, the conduction edge isn't a threefold level that lies clear of the other bands, so it gets no split-off energy."]}, "run_times": {"this_property": ["r²SCAN single point, 2 runs (12 atoms): 8 s (24 k-points) and 16 s (100 k-points) on 4 vCPUs (Intel Xeon).", "r²SCAN single point with band energies (12 atoms, 24 k-points, bands at 84 k-points): 9 s on 16 vCPUs (Intel Xeon).", "r²SCAN single point with band energies (12 atoms, 24 k-points, bands at 20 k-points): 11 s on 4 vCPUs (Intel Xeon).", "r²SCAN+SOC single point with band energies (12 atoms, 24 k-points, with a search for the band edges over many further k-points): 19 s on 16 vCPUs (Intel Xeon).", "Together these used 9.8 vCPU-minutes."]}}